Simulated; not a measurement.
{"formula": "RbKIn2Br4", "space_group": "P2/m", "property": "refractive index and optical absorption", "method": {"name": "r²SCAN+rVV10 by independent particles, moved to HSE06's gap, without excitons, local fields, phonons or spin–orbit coupling", "program": "dft", "known_error": "In our tests on 54 crystals with direct gaps over 1.2 eV, it missed the refractive index measured below the gap by 3% on average, while Abbe numbers were about a quarter too high, and absorption near the edge was often only half the measured."}, "notes": ["The onsets share the error of HSE06's gap. In our tests on 31 oxides and halides of Zn, Cd, Ga, In, Ge, Sn or Sb, HSE06's gap was nearly always narrower than the measured one, by 0.55 eV on average.", "Coordinates of k are in the reciprocal axes of the conventional cell.", "The remaining notes are on the crystal's structure and ground state.", "The gap of a halide in r²SCAN+rVV10 is typically 25 to 35% too narrow, by our tests."], "values": {"refractive_index_at_long_wavelengths": 1.94, "electronic_permittivity": 3.75, "refractive_index_at_589_nm": 2.02, "birefringence_at_long_wavelengths": 0.002, "birefringence_at_589_nm": 0.005, "abbe_number": 15, "onset_of_direct_absorption_at_1_per_μm_eV": 3.61, "onset_above_band_gap_eV": 0.34, "onset_of_direct_absorption_at_10_per_μm_eV": 4.09, "direct_absorption_at_589_nm_per_μm": 0, "efficiency_of_an_ideal_solar_cell_0.5_μm_thick_by_direct_absorption_percent": 1.2}, "structure": {"cell": {"a": 8.153, "b": 4.69, "c": 8.132, "beta": 109.38}, "sites": [["Rb", "1a", 0, 0, 0], ["K", "1f", 0, 0.5, 0.5], ["In", "1e", 0.5, 0.5, 0], ["In", "1g", 0.5, 0, 0.5], ["Br", "2m", 0.2491, 0, 0.7439], ["Br", "2n", 0.2536, 0.5, 0.2572]], "relaxed_in": "r²SCAN+rVV10", "starting_structure": "a calculated one from the Alexandria database"}, "ground_state": {"method": "r²SCAN+rVV10", "program": "dft", "energy_above_hull_meV_per_atom": 59, "magnetic_order": "none"}, "notes_on_the_results": {"notes": ["Every transition is moved up by 0.51 eV, which makes the least direct gap 3.33 eV, as in HSE06. The band gap in HSE06 is 3.27 eV, and without phonons nothing is absorbed between the two.", "The transition across r²SCAN+rVV10's least direct gap, at the zone-boundary point k = (0.5, 0, 0), is weak: its Kane energy 2|p|²/m is 0.68 eV, as a mean over polarisations. The first transition at that point whose mean Kane energy is 1 eV or more lies 1.64 eV higher.", "Some polarisation reaches 1 per μm at 3.37 eV, and at 3.90 eV all of them do, a spread of 0.53 eV. The first polarisation lies perpendicular to the bc plane and the last at 8° from c, 82° apart.", "Up to 10 eV, the mean ε₂, smoothed by 0.1 eV, has peaks of 3.0 at 4.5 eV, 7.9 at 5.7 eV, 6.0 at 7.3 eV and 2.0 at 9.6 eV."]}, "run_times": {"this_property": ["HSE06 single point with band energies (8 atoms, 45 k-points, bands at 10 k-points): 21 s on 16 vCPUs (Intel Xeon).", "r²SCAN+rVV10 single point with independent-particle optics (8 atoms, 54 k-points, 86 bands, k·p interpolation between the k-points): 36 s on 4 vCPUs (AMD EPYC).", "r²SCAN+rVV10 single point with independent-particle optics (8 atoms, 54 k-points, 1 k-point for the optics, 21 empty bands): 17 s on 4 vCPUs (AMD EPYC).", "Together these used 9.1 vCPU-minutes."]}}